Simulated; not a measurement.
{"material": "amorphous SiO₂/largely crystalline HfO₂ with an oxide layer of 75% Sc and 25% Mo", "family": "dipole layers between amorphous silica and largely crystalline hafnia", "design": {"dopant": "Sc", "codopant": "Mo", "share": 25}, "added_cations_1e14_per_cm2": {"Mo": 1.81, "Sc": 5.44}, "method": "Learned potentials made this structure. NEP89 quenched the two films, and PET-MAD relaxed them, and then, with every mass set to 25 u, melted the middle of the stack at 5000 K, held it at 3200 K for 4.5 ps, cooled it to 1400 K in 9 ps and then to 100 K, and relaxed it. r²SCAN at 500 eV (PAW, Γ point, dipole correction) then relaxed it for up to 12 steps, towards 0.12 eV/Å. Atoms tagged 0 stayed where the potentials put them, and those tagged 2 moved as one body. The undoped stacks' and crystalline oxides' values were calculated beforehand in the DFT code, with the same PAW files. A threshold shift is the vacuum step of a blank, which is the same stack with a layer of HfO₂, less this stack's.", "check_against_measurements": "This method missed its check: for six elements, differences between mean shifts were 0.32 V off, where 0.25 was allowed and predicting no change gives 0.44. That supports a large change's direction, and not its size. The other quantities are unchecked. No measured shift was compared for Mo. Measured with Sc alone, in other stacks: −0.05 V for a whole film of its oxide, with fixed charge taken out (Adachi et al., ECS Transactions 11(4), 157, 2007).", "limits": "There is no silicon channel, gate metal or fixed charge, and the layer was put at the interface by hand. The potentials have no explicit long-range electrostatics. PET-MAD's energies favour large dipoles more than r²SCAN's do, so it probably exaggerates differences between layers. The slab's free faces can set its gap. The melt's height is fixed by an assumed volume for each oxide, which the added thickness mostly repeats.", "note": "This is one small glass. Its step scatters from glass to glass by 0.6 to 1.2 V, depending on the layer, so only the mean of many is a prediction. A state's shares are as the DFT code divides it among the atoms, and another division would give other shares.", "zero_of_the_shifts": "The blank only adds HfO₂ to HfO₂, which should shift nothing, yet its vacuum step lies 0.26 ± 0.05 V from that of the stack with no layer, for an unknown cause. So the zero of these shifts is unsure by about that much, and those from the blank were mostly more negative than the measured ones. This layer's mean shift is negative from the blank and positive from the stack with no layer, so the calculation doesn't show which way it moves a threshold.", "threshold_shift_of_all_cells_V": {"mean": -0.052, "standard_error": 0.078, "cells": 125, "mean_from_the_stack_with_no_layer": 0.204}, "r2SCAN": {"vacuum_step_hafnia_less_silica_eV": -1.958, "slab_gap_eV": 2.71, "highest_filled_state_shares": {"O": 0.95, "Si": 0.0, "Hf": 0.03, "Sc": 0.01, "Mo": 0.0}, "lowest_empty_state_shares": {"O": 0.38, "Si": 0.0, "Hf": 0.04, "Sc": 0.03, "Mo": 0.55}, "threshold_shift_V": 0.283, "largest_force_left_eV_per_angstrom": 0.058, "dopants": {"Mo": {"effective_coordination_number": 4.64, "oxygen_bond_angstrom": 1.842, "share_of_its_oxygens_on_Si": 0.0, "share_of_its_oxygens_on_Hf": 0.7}, "Sc": {"effective_coordination_number": 4.63, "oxygen_bond_angstrom": 2.057, "share_of_its_oxygens_on_Si": 0.21, "share_of_its_oxygens_on_Hf": 0.67}}, "Si_O_Si_bridges": 43, "oxygens_on_one_Si": 10, "O_O_bonds": 0}, "structure_from_the_learned_potentials": {"cell_angstrom": [10.5, 10.5, 29.0], "elements": "O O O Si O O O Si Si Si O O O O Si O O O O O O O O O O Si Si O O O Si Si O Si O O Si O O O Si Si Si O Si O O Si O O O O O O O O Si O Si O O Si Si O Si O Si Si O Si O O O Hf O O Hf O O Hf O O O Hf O O Hf Hf Hf O O Hf Hf O O O Hf Hf O O O O O O O Hf O Hf Hf Hf O O O O O O O Hf O O Hf O O Hf O Hf O O O Hf Hf O Hf O O O O O O O O Hf Hf O O Sc O Sc O Sc O O O Mo O O O O O Sc Sc O Mo O Sc O O", "tags": "10011101101011011000001010011010111000100000101001110010001011000011011122122111111212222111221121222212211112121222111122112111111121211222212111111111111111111111111", "positions_angstrom": [[8.848, 9.379, 12.132], [8.244, 7.063, 5.088], [1.873, 1.411, 6.907], [4.359, 4.824, 11.725], [3.403, 5.97, 12.489], [2.348, 6.341, 10.116], [1.326, 9.439, 7.176], [7.561, 6.894, 14.715], [9.728, 2.658, 9.546], [7.905, 9.722, 8.383], [6.423, 1.667, 11.835], [9.821, 8.393, 6.366], [7.459, 4.289, 11.393], [1.82, 2.618, 12.978], [4.308, 3.884, 6.296], [1.596, 0.243, 11.672], [5.942, 3.062, 9.677], [9.495, 9.501, 8.713], [7.973, 9.884, 5.172], [5.726, 4.216, 5.573], [7.394, 2.097, 5.44], [3.8, 10.243, 7.401], [10.484, 1.108, 13.394], [7.485, 3.846, 7.489], [7.376, 5.84, 9.24], [7.238, 3.66, 5.877], [0.405, 1.994, 6.656], [0.282, 2.322, 10.752], [7.548, 7.24, 11.354], [1.698, 5.361, 7.643], [5.482, 0.417, 12.33], [2.68, 9.256, 8.024], [3.658, 3.936, 10.537], [2.803, 9.85, 11.127], [8.321, 2.065, 10.11], [7.784, 0.582, 7.502], [1.443, 4.853, 6.112], [3.001, 4.612, 5.602], [5.406, 5.802, 10.971], [8.394, 4.509, 5.098], [8.338, 4.94, 8.347], [3.43, 1.327, 7.297], [1.965, 6.646, 8.582], [0.536, 7.417, 8.639], [7.511, 8.885, 11.366], [4.382, 4.26, 7.9], [9.461, 4.244, 9.31], [0.031, 8.687, 7.769], [7.431, 8.528, 7.345], [2.486, 9.637, 9.569], [4.183, 0.142, 11.372], [6.28, 9.496, 12.255], [0.649, 3.451, 6.02], [0.347, 5.81, 5.309], [7.24, 9.52, 9.849], [4.195, 2.248, 6.209], [9.213, 5.822, 5.624], [9.158, 5.789, 7.251], [7.006, 5.798, 10.818], [9.852, 1.128, 5.776], [2.274, 6.676, 15.227], [0.895, 1.625, 12.093], [8.248, 0.815, 5.949], [3.086, 7.684, 7.963], [8.273, 8.459, 5.929], [10.147, 2.132, 8.052], [2.215, 6.817, 11.658], [4.422, 3.318, 9.235], [3.798, 1.894, 8.769], [7.04, 2.777, 10.821], [0.854, 6.396, 12.345], [10.084, 2.243, 16.012], [9.035, 1.071, 21.636], [5.111, 9.908, 22.337], [2.464, 9.773, 19.868], [3.837, 2.765, 23.535], [5.31, 6.229, 22.024], [5.202, 9.599, 20.138], [9.296, 7.984, 21.171], [5.519, 6.182, 17.8], [2.728, 8.373, 11.853], [10.23, 9.986, 19.617], [8.821, 10.488, 17.503], [2.731, 7.791, 23.281], [4.144, 4.609, 17.907], [0.943, 4.441, 21.842], [5.204, 2.695, 21.994], [7.664, 1.029, 23.173], [0.273, 6.438, 21.824], [9.971, 5.829, 16.736], [2.127, 2.94, 19.797], [5.848, 0.654, 18.965], [2.49, 4.444, 23.144], [3.292, 9.746, 23.73], [8.808, 3.758, 21.307], [7.057, 6.889, 21.069], [10.372, 2.64, 22.101], [2.953, 1.185, 19.512], [5.91, 8.177, 22.826], [6.759, 6.016, 23.522], [3.697, 4.348, 21.499], [6.225, 4.414, 21.617], [9.326, 8.008, 18.066], [8.625, 9.55, 23.135], [1.036, 8.386, 22.372], [7.72, 8.729, 16.974], [2.022, 6.679, 19.971], [1.368, 2.129, 14.871], [2.994, 4.789, 19.561], [7.886, 7.65, 22.696], [6.232, 6.88, 13.818], [9.033, 2.698, 23.654], [4.852, 2.168, 19.839], [1.36, 2.774, 23.707], [1.461, 6.2, 23.585], [1.015, 0.782, 22.166], [7.36, 1.956, 18.559], [8.243, 6.942, 19.5], [8.811, 6.006, 14.256], [7.276, 5.29, 18.764], [10.122, 9.879, 21.573], [3.764, 7.818, 21.623], [4.083, 7.547, 17.741], [2.738, 4.961, 16.258], [6.048, 0.086, 23.912], [9.48, 9.843, 13.947], [3.153, 3.144, 15.428], [4.72, 6.205, 19.867], [2.534, 0.505, 15.385], [3.605, 8.186, 19.591], [4.548, 0.291, 15.72], [4.115, 0.665, 17.875], [7.797, 4.342, 23.02], [1.367, 8.563, 17.566], [6.328, 0.967, 21.608], [6.725, 7.903, 18.506], [9.734, 3.581, 18.331], [6.558, 2.781, 23.503], [9.189, 6.074, 23.032], [3.714, 0.969, 21.659], [3.916, 6.057, 23.543], [7.8, 1.547, 16.389], [2.59, 1.165, 23.305], [9.987, 5.948, 19.873], [4.946, 3.932, 12.904], [0.285, 6.363, 14.2], [1.262, 0.912, 18.022], [4.368, 7.032, 14.327], [0.154, 10.094, 15.933], [8.018, 3.608, 19.448], [4.068, 8.868, 15.172], [8.171, 8.443, 14.962], [8.035, 3.729, 16.191], [0.187, 10.054, 17.811], [4.977, 0.771, 13.822], [4.682, 5.42, 15.594], [0.839, 4.24, 15.357], [6.994, 6.783, 16.292], [1.668, 5.09, 17.934], [5.028, 3.474, 14.778], [1.914, 8.881, 15.519], [6.356, 10.288, 16.993], [9.735, 4.053, 16.625], [8.134, 0.553, 14.787], [0.602, 6.729, 18.365], [0.448, 8.378, 14.227], [5.878, 2.054, 15.9]]}, "structure_after_r2SCAN": {"cell_angstrom": [10.5, 10.5, 29.0], "elements": "O O O Si O O O Si Si Si O O O O Si O O O O O O O O O O Si Si O O O Si Si O Si O O Si O O O Si Si Si O Si O O Si O O O O O O O O Si O Si O O Si Si O Si O Si Si O Si O O O Hf O O Hf O O Hf O O O Hf O O Hf Hf Hf O O Hf Hf O O O Hf Hf O O O O O O O Hf O Hf Hf Hf O O O O O O O Hf O O Hf O O Hf O Hf O O O Hf Hf O Hf O O O O O O O O Hf Hf O O Sc O Sc O Sc O O O Mo O O O O O Sc Sc O Mo O Sc O O", "tags": "10011101101011011000001010011010111000100000101001110010001011000011011122122111111212222111221121222212211112121222111122112111111121211222212111111111111111111111111", "positions_angstrom": [[8.784, 9.491, 11.972], [8.244, 7.063, 5.088], [1.873, 1.411, 6.907], [4.286, 4.872, 11.696], [3.251, 5.953, 12.45], [2.352, 6.34, 10.103], [1.326, 9.439, 7.176], [7.208, 7.18, 14.514], [9.715, 2.673, 9.515], [7.905, 9.722, 8.383], [6.374, 1.712, 11.794], [9.821, 8.393, 6.366], [7.41, 4.339, 11.387], [1.744, 2.75, 12.84], [4.308, 3.884, 6.296], [1.619, 0.264, 11.741], [5.946, 3.098, 9.647], [9.495, 9.501, 8.713], [7.973, 9.884, 5.172], [5.726, 4.216, 5.573], [7.394, 2.097, 5.44], [3.8, 10.243, 7.401], [10.332, 1.295, 13.229], [7.485, 3.846, 7.489], [7.356, 5.843, 9.224], [7.238, 3.66, 5.877], [0.405, 1.994, 6.656], [0.338, 2.299, 10.619], [7.48, 7.291, 11.307], [1.698, 5.361, 7.643], [5.427, 0.46, 12.236], [2.68, 9.256, 8.024], [3.639, 3.935, 10.52], [2.786, 9.867, 11.11], [8.322, 2.109, 10.14], [7.784, 0.582, 7.502], [1.443, 4.853, 6.112], [3.001, 4.612, 5.602], [5.339, 5.846, 10.943], [8.394, 4.509, 5.098], [8.338, 4.94, 8.347], [3.43, 1.327, 7.297], [1.965, 6.646, 8.582], [0.536, 7.417, 8.639], [7.438, 8.929, 11.29], [4.382, 4.26, 7.9], [9.459, 4.261, 9.313], [0.031, 8.687, 7.769], [7.431, 8.528, 7.345], [2.411, 9.616, 9.572], [4.179, 0.153, 11.223], [6.239, 9.553, 12.203], [0.649, 3.451, 6.02], [0.347, 5.81, 5.309], [7.152, 9.55, 9.791], [4.195, 2.248, 6.209], [9.213, 5.822, 5.624], [9.158, 5.789, 7.251], [6.946, 5.836, 10.791], [9.852, 1.128, 5.776], [1.922, 6.991, 14.999], [0.882, 1.674, 11.999], [8.248, 0.815, 5.949], [3.086, 7.684, 7.963], [8.273, 8.459, 5.929], [10.147, 2.132, 8.052], [2.127, 6.855, 11.61], [4.417, 3.319, 9.227], [3.798, 1.894, 8.769], [7.021, 2.823, 10.811], [0.701, 6.577, 12.215], [9.76, 2.576, 15.753], [8.487, 1.398, 21.377], [4.563, 10.235, 22.078], [1.923, 10.116, 19.618], [3.289, 3.092, 23.275], [4.762, 6.555, 21.765], [4.667, 9.922, 19.894], [8.752, 8.313, 20.902], [5.032, 6.537, 17.553], [2.762, 8.382, 11.878], [9.705, 10.345, 19.37], [8.426, 10.794, 17.248], [2.183, 8.118, 23.022], [3.694, 4.914, 17.693], [0.395, 4.768, 21.582], [4.656, 3.022, 21.735], [7.116, 1.355, 22.913], [-0.275, 6.764, 21.565], [9.582, 6.133, 16.403], [1.63, 3.253, 19.539], [5.388, 0.979, 18.752], [1.942, 4.771, 22.884], [2.744, 10.073, 23.47], [8.263, 4.076, 21.044], [6.52, 7.207, 20.817], [9.824, 2.966, 21.842], [2.474, 1.506, 19.256], [5.362, 8.504, 22.567], [6.211, 6.343, 23.262], [3.149, 4.675, 21.239], [5.677, 4.741, 21.358], [8.868, 8.29, 17.839], [8.077, 9.876, 22.875], [0.488, 8.713, 22.112], [7.316, 9.039, 16.736], [1.469, 6.987, 19.738], [1.129, 2.442, 14.702], [2.494, 5.104, 19.305], [7.338, 7.977, 22.436], [5.872, 7.132, 13.627], [8.485, 3.025, 23.395], [4.363, 2.499, 19.593], [0.812, 3.101, 23.447], [0.913, 6.526, 23.326], [0.467, 1.109, 21.907], [6.915, 2.269, 18.318], [7.714, 7.265, 19.26], [8.446, 6.286, 14.03], [6.751, 5.614, 18.513], [9.574, 10.205, 21.314], [3.216, 8.145, 21.364], [3.559, 7.871, 17.503], [2.333, 5.301, 16.041], [5.5, 0.412, 23.653], [9.206, 10.119, 13.792], [2.862, 3.498, 15.267], [4.183, 6.553, 19.624], [2.197, 0.788, 15.206], [3.028, 8.503, 19.332], [4.196, 0.554, 15.53], [3.686, 0.966, 17.654], [7.249, 4.669, 22.76], [0.93, 8.832, 17.407], [5.78, 1.294, 21.348], [6.246, 8.251, 18.246], [9.246, 3.927, 17.994], [6.01, 3.108, 23.243], [8.641, 6.401, 22.772], [3.166, 1.296, 21.399], [3.368, 6.383, 23.284], [7.417, 1.834, 16.151], [2.042, 1.491, 23.046], [9.428, 6.225, 19.625], [4.896, 4.023, 12.895], [-0.058, 6.637, 14.016], [0.836, 1.251, 17.762], [4.009, 7.376, 14.089], [-0.209, 10.376, 15.75], [7.564, 3.947, 19.147], [3.696, 9.124, 15.027], [7.825, 8.73, 14.748], [7.609, 4.005, 15.798], [-0.212, 10.36, 17.605], [4.813, 0.764, 13.678], [4.317, 5.841, 15.492], [0.498, 4.566, 15.069], [6.632, 7.086, 16.085], [1.207, 5.394, 17.679], [4.822, 3.916, 14.802], [1.588, 9.131, 15.373], [5.966, 10.598, 16.786], [9.315, 4.347, 16.276], [7.822, 0.863, 14.557], [0.068, 6.991, 18.114], [0.127, 8.638, 14.081], [5.484, 2.32, 15.718]]}, "run_times": ["melt and quench of 2 cells with the learned potential PET-MAD, 64 runs (167 atoms): 2,486 to 5,265 s each on 4 vCPUs (AMD EPYC, Intel Xeon).", "r²SCAN relaxation, 127 runs (167 atoms): 100 to 968 s each on 16 vCPUs (AMD EPYC, Intel Xeon).", "HSE06 single point, 4 runs (167 atoms): 435 to 449 s each on 16 vCPUs (AMD EPYC)."]}